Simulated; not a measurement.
{"formula": "C4H8Li2O8", "space_group": "P-1", "property": "surface energy and band edges", "of": {"face": "(0 1 2)", "termination": "O (out of LiCHO3), with CH (out of LiC2H3O) at 1.17 Å, HO (out of CHO2) at 1.36 Å, CO (out of CHO2) at 2.16 Å, LiCH2O (out of LiC2H3O) at 2.34 Å, H at 2.50 Å, H2O2 at 3.06 Å, LiCHO3 at 3.25 Å, LiCHO2 (out of LiCHO3) at 3.55 Å and H2O2 at 3.73 Å beneath it as cut"}, "method": {"name": "r²SCAN+rVV10 on a slab", "program": "dft"}, "notes": ["The cut isn't flat, but goes round some atoms.", "The cut breaks 1.8 Li–O (2.03 Å) bonds per nm², besides 8.9 H···O (1.60 to 1.76 Å) hydrogen bonds, for the two new faces together.", "The slab is bare and stoichiometric. A learned potential (PET-OMat) chose its cut and starting positions, from which r²SCAN+rVV10 relaxed it, with its middle held.", "The remaining notes are on the crystal's structure and ground state.", "The gap in r²SCAN+rVV10 is typically 20 to 30% too narrow, by our tests."], "caution": "Some of these results are doubtful; see the notes after them.", "values": {"surface_energy_J_per_m2": null, "ionisation_energy_eV": null, "electron_affinity_eV": null}, "structure": {"cell": {"a": 6.07, "b": 7.18, "c": 8.918, "alpha": 103.93, "beta": 91.16, "gamma": 100.55}, "sites": [["Li", "2i", 0.1472, 0.3957, 0.395], ["Li", "2i", 0.1608, 0.0025, 0.7727], ["H", "2i", 0.0984, 0.2337, 0.1085], ["H", "2i", 0.1371, 0.7062, 0.8523], ["H", "2i", 0.1344, 0.5829, 0.1282], ["H", "2i", 0.2226, 0.1633, 0.5191], ["H", "2i", 0.2565, 0.9187, 0.1267], ["H", "2i", 0.4497, 0.3071, 0.5526], ["H", "2i", 0.4684, 0.4872, 0.1985], ["H", "2i", 0.4582, 0.0728, 0.3495], ["C", "2i", 0.1028, 0.7469, 0.3566], ["C", "2i", 0.2496, 0.6754, 0.2253], ["C", "2i", 0.3807, 0.8447, 0.1669], ["C", "2i", 0.4948, 0.2369, 0.9741], ["O", "2i", 0.0096, 0.1282, 0.6586], ["O", "2i", 0.0128, 0.7554, 0.812], ["O", "2i", 0.1002, 0.6702, 0.4693], ["O", "2i", 0.2851, 0.1837, 0.9679], ["O", "2i", 0.3381, 0.2349, 0.4668], ["O", "2i", 0.3872, 0.5641, 0.2811], ["O", "2i", 0.3858, 0.6446, 0.9132], ["O", "2i", 0.4654, 0.0236, 0.7185]], "relaxed_in": "r²SCAN+rVV10", "starting_structure": "a measured one from the Crystallography Open Database", "slab": {"atoms": 176, "thickness_A": 13.2, "surface_cell": {"a": 6.07, "b": 18.64, "gamma": 97.5}}}, "ground_state": {"method": "r²SCAN+rVV10", "program": "dft", "energy_above_hull_meV_per_atom": 91, "magnetic_order": "none"}, "notes_on_the_results": {"notes": ["More than 3.5 Å below the face, neighbouring atoms move 1.1 Å against each other as the slab relaxes, so it may no longer be a piece of this crystal. So its figures are unreliable, and none is given as a value."], "on_the_method": {"known_error": "None applies, since it gives no value."}}, "run_times": {"this_property": ["The learned potential PET-OMat, first guess at the structure, which DFT may not use (44 atoms): 16 s on 4 vCPUs (Intel Xeon).", "The learned potential PET-OMat, screening and relaxations of candidate slabs, 5 runs: from 12 s (at most 128 atoms) to 18 min (at most 200 atoms, 1 face) on 16 vCPUs, summing to 59 min.", "r²SCAN+rVV10 relaxation in a fixed cell, 7 runs (cell with vacuum): from 31 s (88 atoms, 6 k-points, 9 steps) to 3.9 min (264 atoms, 3 k-points, 13 steps) on 16 vCPUs, summing to 10 min.", "r²SCAN+rVV10 single point, 13 runs: from 8 s (44 atoms, 36 k-points) to 82 s (264 atoms, 8 k-points, cell with vacuum) on 16 vCPUs, summing to 6.9 min.", "r²SCAN+rVV10 single point with band energies, 5 runs: from 5 s (44 atoms, 24 k-points, bands at 1 k-point) to 2.4 min (220 atoms, 6 k-points, bands at 17 k-points, cell with vacuum) on 16 vCPUs, summing to 5.6 min.", "HSE06 single point with band energies (44 atoms, 18 k-points, bands at 3 k-points): 28 s on 16 vCPUs (AMD EPYC).", "HSE06 single point, 3 runs (cell with vacuum): from 28 s (88 atoms, 4 k-points) to 1.9 min (176 atoms, 2 k-points) on 16 vCPUs, summing to 3.6 min.", "Together these used 23 vCPU-hours.", "These runs were for 4 cuts of its faces together."]}}